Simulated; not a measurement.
{"formula": "H2SeO3", "space_group": "P2_12_12_1", "property": "orbital make-up of the electronic states", "method": {"name": "r²SCAN+rVV10, with Löwdin's projections of the states", "program": "our DFT code", "known_error": "In our tests on 61 crystals, our DFT code and VASP agreed within 0.05 eV on a centre and 1 point on a share nine times in ten, but another choice of orbitals often changes a share by 10 to 60% of itself, and typically moves a centre by 0.1 eV, or by 0.3 for an early metal's d and 0.7 for a metal's p."}, "notes": ["Our DFT code projects the states on free atoms' orbitals, made orthogonal by Löwdin's method, and our own script averages over energy, so counts and shares are approximate.", "A shell's centre is the mean energy of the middle 80% of its filled states, over all its element's atoms, and its marks are the means around their 10% and 90% points. Its count includes its share of the bonds, so a formally empty shell has one too.", "Energies are from the valence-band top, and states are counted down to −12 eV. A shell may have gaps between its marks, so its centre is a mean and needn't be a level. Weight in a distant band can pull a mark far out, and the centre too.", "The shares of the highest filled and the lowest empty state are means over any states that are degenerate with them. Those within 0.3 eV can differ, since a flatter band nearby can outweigh that state.", "The rest of the states lies in shells that aren't named, such as most elements' outer s, or in no orbital, as between the atoms.", "These states are calculated without spin–orbit coupling, which would split Se 4p.", "The remaining notes are on the crystal's structure and ground state.", "In a crystal of molecules, the gap in r²SCAN+rVV10 was typically 35 to 45% narrower than by G₀W₀ in our tests."], "caution": "Some of these results are doubtful; see the notes after them.", "structure": {"cell": {"a": 5.063, "b": 5.756, "c": 8.999}, "sites": [["H", "4a", 0.06, 0.0548, 0.3682], ["H", "4a", 0.0953, 0.822, 0.7016], ["Se", "4a", 0.1374, 0.5057, 0.5399], ["O", "4a", 0.109, 0.8006, 0.5899], ["O", "4a", 0.1111, 0.8779, 0.8719], ["O", "4a", 0.1223, 0.5781, 0.1697]], "relaxed_in": "r²SCAN+rVV10", "starting_structure": "a calculated one from the Materials Project"}, "values": {"filled_shells": {"H 1s": {"electrons_per_atom": 0.4, "centre_eV": -6.82, "lower_mark_eV": -11.1, "upper_mark_eV": -2.8}, "Se 4p": {"electrons_per_atom": 2.1, "centre_eV": -4.79, "lower_mark_eV": -7.6, "upper_mark_eV": -1.3}, "O 2p": {"electrons_per_atom": 4.9, "centre_eV": -2.98, "lower_mark_eV": -7.4, "upper_mark_eV": -0.7}}, "shares_within_0.3_eV_of_the_valence_band_top_percent": {"O 2p": 76, "Se 4p": 11, "the rest": 12}, "shares_within_0.3_eV_of_the_conduction_band_bottom_percent": {"Se 4p": 57, "O 2p": 24, "H 1s": 3, "the rest": 16}, "shares_of_the_highest_filled_state_percent": {"O 2p": 75, "Se 4p": 12, "the rest": 13}, "shares_of_the_lowest_empty_state_percent": {"Se 4p": 57, "O 2p": 21, "H 1s": 5, "the rest": 17}}, "ground_state": {"method": "r²SCAN+rVV10", "program": "our DFT code", "energy_above_hull_meV_per_atom": 0, "magnetic_order": "none"}, "notes_on_the_results": {"notes": ["What a shell has below the lowest energy that is counted, as in the 2s bands of N, O and F, is left out, so its count can be short. That limit may run through a band here, so the marks and centres of H 1s may depend on it."]}, "run_times": {"this_property": ["Our DFT code, r²SCAN+rVV10 single point with density of states (24 atoms, 75 k-points, 770-point k-mesh for the density of states): 45 s on 16 vCPUs (AMD EPYC)."]}}